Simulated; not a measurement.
{"formula": "Fe3Ga", "space_group": "Pm-3n", "property": "Bader charges", "method": {"name": "r²SCAN, with Bader's analysis of the density", "program": "our DFT code", "known_error": "In our tests on over 100 crystals, our DFT code's and VASP's mean charges of an element differed by 0.01 e in the median, and by about 0.3 e at most, in perchlorates, where our DFT code's match a calculation with all the electrons."}, "notes": ["A Bader charge is not an oxidation state: in a salt it's usually smaller, and in an alloy it also counts how the atoms share the space.", "Our own script averages the atoms' charges, and gives any maximum of the density on a bond between two like atoms of a non-metal or metalloid to those atoms.", "Electrons between the atoms, as in an electride, count as an atom's unless the density has a maximum there.", "The remaining notes are on the crystal's structure and ground state.", "r²SCAN puts the magnetic metals Cr, Fe and Co too low in energy beside many of their compounds, so one that has been made can seem unstable, most of all where that element is among its competing phases.", "r²SCAN can give a metal moments that are too large, or that the real one lacks, and can choose the wrong order."], "values": {"mean_charges_e": {"Fe": 0.07, "Ga": -0.2}, "mean_basin_volumes_Å3": {"Fe": 12.0, "Ga": 13.4}}, "structure": {"cell": {"a": 4.62}, "sites": [["Fe", "6c", 0.25, 0, 0.5], ["Ga", "2a", 0, 0, 0]], "relaxed_in": "r²SCAN", "starting_structure": "a calculated one from the Alexandria database"}, "ground_state": {"method": "r²SCAN", "program": "our DFT code", "energy_above_hull_meV_per_atom": 72, "magnetic_order": "ferromagnetic"}, "notes_on_the_results": {"notes": ["The remaining notes are on the crystal's structure and ground state.", "The crystal lies 72 meV per atom above another structure of this formula, a measured one (COD 1525358) in space group Pm-3m."]}, "run_times": {"this_property": ["Our DFT code, r²SCAN single point with Bader charges (8 atoms, 864 k-points, spin-polarised): 26 s on 4 vCPUs (AMD EPYC)."]}}